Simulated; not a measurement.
{"formula": "Y5Co2O12", "space_group": "P1", "property": "band gap", "method": {"name": "HSE06, without phonons or spin–orbit coupling", "program": "dft", "known_error": "In our tests on 44 magnetic insulators of 3d metals, HSE06 missed the measured gap, mostly an edge of absorption, by 0.7 eV on average, and was usually too wide."}, "notes": ["Whether the gap is direct is judged in the zone of the magnetic cell, which is twice as large as the crystal's primitive cell and folds its bands.", "The remaining notes are on the crystal's structure and ground state.", "r²SCAN+U can choose the wrong magnetic order, or give one to a crystal that really has none.", "With a U, an order of the d orbitals can distort a crystal far more than it really does."], "structure": {"cell": {"a": 5.716, "b": 6.695, "c": 7.147, "alpha": 105.46, "beta": 90.1, "gamma": 115.22}, "sites": [["Y", "1a", 0, 0, 0], ["Y", "1a", 0.0016, 0.9947, 0.4781], ["Y", "1a", 0.3071, 0.6119, 0.1426], ["Y", "1a", 0.6125, 0.2241, 0.2872], ["Y", "1a", 0.617, 0.227, 0.809], ["Co", "1a", 0.0725, 0.611, 0.6441], ["Co", "1a", 0.5601, 0.6114, 0.6429], ["O", "1a", 0.2084, 0.9223, 0.7202], ["O", "1a", 0.2103, 0.9157, 0.2185], ["O", "1a", 0.3107, 0.6131, 0.8162], ["O", "1a", 0.3143, 0.6094, 0.4739], ["O", "1a", 0.404, 0.3051, 0.065], ["O", "1a", 0.4091, 0.2916, 0.566], ["O", "1a", 0.7107, 0.918, 0.2212], ["O", "1a", 0.7282, 0.9311, 0.7217], ["O", "1a", 0.8115, 0.6118, 0.8172], ["O", "1a", 0.8155, 0.611, 0.4668], ["O", "1a", 0.8972, 0.3001, 0.5657], ["O", "1a", 0.9067, 0.308, 0.0683]], "relaxed_in": "r²SCAN+U (U = 2.3 eV on Co)", "starting_structure": "a guess, made by putting other elements into another crystal's structure, and relaxing or resizing it with learned potentials"}, "values": {"band_gap_eV": 1.79, "gap_type": "indirect", "least_direct_gap_eV": 1.82, "sizes_of_the_largest_moments_within_atomic_spheres_μB": {"Co": 1.66, "O": 0.1}}, "ground_state": {"method": "r²SCAN+U", "program": "dft", "energy_above_hull_meV_per_atom": 22, "band_gap_eV": 0.64, "magnetic_order": "antiferromagnetic"}, "notes_on_the_results": {"notes": ["The remaining notes are on the crystal's structure and ground state.", "The crystal's structure is within 0.1 Å of space group C2.", "The crystal's relaxation began in space group C2/m with 19 atoms in the primitive cell, and didn't keep that symmetry."]}, "run_times": {"this_property": ["HSE06 single point with band energies (38 atoms, 18 k-points, bands at 8 k-points, spin-polarised): 3.5 min on 32 vCPUs (AMD EPYC)."]}}